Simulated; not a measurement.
{"formula": "Bi3CmRu4O14", "space_group": "R-3m", "property": "Mössbauer parameters", "of": {"nucleus": "99Ru"}, "method": {"name": "r²SCAN", "program": "dft", "known_error": "In our tests its isomer shifts missed 11 measured ones by 0.06 mm/s on average, of a range of 1.9."}, "notes": ["The parameters are for atoms at rest. Velocities are for the γ ray of 89.4 keV. The coupling is eQVzz, for the excited level's tabulated quadrupole moment Q of +231 mb (Stone, IAEA, INDC(NDS)-0833, 2021). A site's number counts its element's sites in the structure's order.", "The hyperfine field rests on the calculated magnetic order, leaves out its orbital and dipolar parts, which can be as large, and isn't given as a value. In our tests on two oxides, with parallel spins, it was 0.9 and 2.9 times the measured one.", "The isomer shift is against Ru metal, from the density at the nucleus by a straight line that is fitted to the measured shifts of 11 sites. Four of those are complex ions, which we calculated in salts of our own choice. We haven't compared this nucleus's calculated couplings with measured ones.", "Spin–orbit coupling is left out, which can move the gradients at and beside Bi and Cm. In our tests it moved some heavy elements' by next to nothing, and Bi's in Bi₂Se₃ by over half.", "The gradients are those of the magnetic state, whose order, uneven filling of the orbitals or slight distortion can give a site a gradient or an asymmetry that the structure's symmetry forbids.", "The gradient at Ru depends on how its open d shell is filled, which spin–orbit coupling, left out here, can change. In our tests on four salts of Fe with nearly degenerate d orbitals, the splittings were mostly 1.6 to 3 times too large.", "Where the asymmetry is near 1, the signs and Vzz's axis say little.", "A range runs over a site's atoms, which the magnetic state makes differ.", "The remaining notes are on the crystal's structure and ground state.", "Nearly all the compounds of Cm from which the hull is built are copies of like elements' compounds, so a missing competing phase is likelier than usual.", "Without a U, r²SCAN can turn an insulating oxide or halide with moments into a metal.", "The magnetic orders were compared without spin–orbit coupling, which is strong on Ru, and can change which is lowest.", "r²SCAN can give a metal moments that are too large, or that the real one lacks, and can choose the wrong order."], "caution": "The crystal's structure or ground state is in some doubt; see the notes after the results.", "values": {"sites": {"Ru1": {"isomer_shift_mm_per_s": -0.29, "quadrupole_coupling_mm_per_s": -0.67, "Vzz_1e21_V_per_m2": -8.66, "asymmetry": 0.26, "Vzz_axis": "at 70° to its shortest bond (to O)", "contact_hyperfine_field_T": null}, "Ru2": {"isomer_shift_mm_per_s": {"from": -0.34, "to": -0.31}, "quadrupole_coupling_mm_per_s": {"from": -0.92, "to": -0.72}, "Vzz_1e21_V_per_m2": {"from": -11.9, "to": -9.3}, "asymmetry": {"from": 0.0, "to": 0.9}, "contact_hyperfine_field_T": null}}, "mean_isomer_shift_mm_per_s": -0.31}, "structure": {"cell": {"a": 7.279, "c": 18.022}, "sites": [["Bi", "9d", 0.5, 0, 0.5], ["Cm", "3a", 0, 0, 0], ["Ru", "3b", 0, 0, 0.5], ["Ru", "9e", 0.5, 0, 0], ["O", "6c", 0, 0, 0.124], ["O", "18h", 0.1356, 0.8644, 0.6938], ["O", "18h", 0.1349, 0.8651, 0.4426]], "relaxed_in": "r²SCAN", "starting_structure": "a guess, made by putting other elements into another crystal's structure, with its cell estimated from like compounds, by learned potentials and a fit to DFT's volumes"}, "ground_state": {"method": "r²SCAN", "program": "dft", "energy_above_hull_meV_per_atom": 8, "magnetic_order": "ferrimagnetic", "kind_of_order_is_decided_in_this_method": false}, "notes_on_the_results": {"notes": ["At Ru1 the calculation gives a contact hyperfine field of −27.8 T, counted as positive along the crystal's net spin moment.", "At Ru2 the calculation gives a contact hyperfine field of −29.9 to +32.6 T, counted as positive along the crystal's net spin moment.", "By Löwdin's projections, Ru1's d orbitals hold 6.23 electrons, and dxy + dx²−y² − (dxz + dyz)/2 − dz² is −0.37, with z along the axis of Vzz; Ru2's d orbitals hold 6.25 electrons, and dxy + dx²−y² − (dxz + dyz)/2 − dz² is −0.47, with z along the axis of Vzz. These counts move charge from anions to cations, so they compare only between sites with like neighbours, and to about 0.03 electron. A positive imbalance makes Vzz more positive, but uneven p orbitals, which aren't counted, often outweigh it.", "The remaining notes are on the crystal's structure and ground state.", "The magnetic order is undecided, since the lowest states are too close to rank with confidence.", "In its magnetic order, a distortion shifts atoms by up to 0.02 Å, which is averaged out in the structure that is given."]}, "run_times": {"this_property": ["r²SCAN single point with electric field gradients, 2 runs (22 atoms, spin-polarised): 2.5 min (9×9×9 k-mesh) and 2.6 min (7×7×7 k-mesh) on 16 vCPUs (Intel Xeon).", "r²SCAN single point (22 atoms, 7×7×7 k-mesh, spin-polarised): 2.8 min on 16 vCPUs (Intel Xeon).", "Together these used 2.1 vCPU-hours."]}}